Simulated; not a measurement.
{"formula": "BaIrAuGa2", "space_group": "P4/mmm", "property": "plasma frequency and Fermi velocity", "method": {"name": "r²SCAN", "program": "The DFT code and BoltzTraP2 26.3.1", "known_error": "In our tests on 28 metals, its plasma frequencies missed the measured ones by 13% in the median and were mostly too high, most of all in the magnets Fe and FeSn, at 1.7 and 2.6 times the measured."}, "notes": ["BoltzTraP2 interpolated the bands from 7140 irreducible k-points. The sums over the Fermi surface are at 300 K, without spin–orbit coupling. The plasma frequency is Drude's, unscreened. All electrons are taken to have one mean free path λ, which isn't calculated. Correlations that make electrons heavier are left out."], "structure": {"cell": {"a": 4.738, "c": 5.419}, "sites": [["Ba", "1a", 0, 0, 0], ["Ir", "1d", 0.5, 0.5, 0.5], ["Au", "1c", 0.5, 0.5, 0], ["Ga", "2e", 0, 0.5, 0.5]], "relaxed_in": "r²SCAN", "starting_structure": "a calculated one from the Alexandria database"}, "values": {"plasma_frequency_eV": 2.83, "rms_fermi_velocity_1e5_m_per_s": 4.84, "resistivity_times_mean_free_path_1e-16_ohm_m2": 36.9, "lowest_plasma_frequency_eV": 2.12, "highest_plasma_frequency_eV": 3.13, "resistivity_times_mean_free_path_along_best_axis_1e-16_ohm_m2": 32.1, "resistivity_times_mean_free_path_along_worst_axis_1e-16_ohm_m2": 52.9}, "ground_state": {"method": "r²SCAN", "program": "dft", "energy_above_hull_meV_per_atom": 88, "magnetic_order": "none"}, "notes_on_the_results": {"notes": ["The plasma frequency is 3.13 eV in the ab plane and 2.12 along c, with a root mean square of 2.83. On their own k-mesh, these sums have 0.32 states per eV and atom at the Fermi level.", "The resistivity times λ is 32.1 × 10⁻¹⁶ Ω m² in the ab plane and 52.9 along c, with a harmonic mean of 36.9."]}, "run_times": {"this_property": ["r²SCAN single point with band energies, 7 runs (5 atoms, 360 k-points): from 14 s (bands at 320 k-points) to 23 s (bands at 70 k-points) on 4 vCPUs (Intel Xeon), summing to 2.1 min.", "r²SCAN single point with band energies, 7 runs (5 atoms, 360 k-points): from 7 s (bands at 405 k-points) to 13 s (bands at 1,313 k-points) on 16 vCPUs, summing to 74 s.", "BoltzTraP2, band interpolation and Boltzmann transport, 5 runs (5 atoms, 2 bands): from 6 s (70 irreducible k-points) to 45 s (2,625 irreducible k-points) on 4 vCPUs (Intel Xeon), summing to 77 s.", "BoltzTraP2, band interpolation and Boltzmann transport (5 atoms, 2 bands, 7,140 irreducible k-points): 4.0 min on 32 vCPUs (Intel Xeon).", "Together these used 2.7 vCPU-hours."]}}